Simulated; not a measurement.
{"formula": "LaErTe3", "space_group": "Cmcm", "property": "Bader charges", "method": {"name": "r²SCAN+rVV10, with Bader's analysis of the density", "program": "our DFT code", "known_error": "In our tests on ten compounds of lanthanides with 4f in the core, our DFT code's charge on the lanthanide was 0.03 to 0.08 e higher than VASP's, and no other element's differed by more."}, "notes": ["A Bader charge is not an oxidation state: in a salt it's usually smaller, and in an alloy it also counts how the atoms share the space.", "Our own script averages the atoms' charges, and gives any maximum of the density on a bond between two like atoms of a non-metal or metalloid to those atoms.", "The values leave out spin–orbit coupling.", "The remaining notes are on the crystal's structure and ground state.", "Er is calculated as trivalent, with its 4f electrons held in the core, so their moment and levels are left out. Its PAW file is pslibrary's, regenerated with an added f projector that was set by agreement with VASP.", "Without spin–orbit coupling, a narrow gap in r²SCAN+rVV10 of a compound of Sb, Te, Hg or Tl can be too wide as well as too narrow.", "With spin–orbit coupling a gap in r²SCAN+rVV10 is usually too narrow, so it needn't be nearer the real one than the gap without.", "The ground state's values with spin–orbit coupling are our DFT code's without it, plus the changes that VASP finds in r²SCAN, since our DFT code can't add it with our PAW files that hold 4f electrons in the core."], "caution": "The crystal's structure or ground state is in some doubt; see the notes after the results.", "values": {"mean_charges_e": {"La": 1.74, "Er": 1.77, "Te": -1.17}, "mean_basin_volumes_Å3": {"La": 23.5, "Er": 16.7, "Te": 41.7}}, "structure": {"cell": {"a": 4.342, "b": 14.11, "c": 10.791}, "sites": [["La", "4c", 0, 0.2504, 0.25], ["Er", "4a", 0, 0, 0], ["Te", "4c", 0, 0.9157, 0.25], ["Te", "8f", 0, 0.356, 0.5609]], "relaxed_in": "r²SCAN+rVV10", "starting_structure": "a calculated one from the Alexandria database"}, "ground_state": {"method": "r²SCAN+rVV10", "program": "our DFT code", "energy_above_hull_meV_per_atom": 2, "magnetic_order_without_4f_moments": "none"}, "notes_on_the_results": {"notes": ["The remaining notes are on the crystal's structure and ground state.", "The ground state's band edges weren't searched for again with spin–orbit coupling, so its gap with that may be too wide."]}, "run_times": {"this_property": ["Our DFT code, r²SCAN+rVV10 single point with Bader charges (10 atoms, 144 k-points): 21 s on 4 vCPUs (AMD EPYC)."]}}